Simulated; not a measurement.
{"formula": "Y2MgRu2", "space_group": "C2/c", "property": "plasma frequency and Fermi velocity", "method": {"name": "r²SCAN", "program": "The DFT code and BoltzTraP2 26.3.1", "known_error": "In our tests on 28 metals, its plasma frequencies missed the measured ones by 13% in the median and were mostly too high, most of all in the magnets Fe and FeSn, at 1.7 and 2.6 times the measured."}, "notes": ["BoltzTraP2 interpolated the bands from 774 irreducible k-points. The sums over the Fermi surface are at 300 K, without spin–orbit coupling. The plasma frequency is Drude's, unscreened. All electrons are taken to have one mean free path λ, which isn't calculated. Correlations that make electrons heavier are left out.", "These are the figures of the magnetic order that is given, and can change much with that order."], "caution": "The crystal's structure or ground state is in some doubt; see the notes after the results.", "values": {"plasma_frequency_eV": 2.9, "rms_fermi_velocity_1e5_m_per_s": 3.26, "resistivity_times_mean_free_path_1e-16_ohm_m2": 20.6, "lowest_plasma_frequency_eV": 1.87, "highest_plasma_frequency_eV": 3.63, "resistivity_times_mean_free_path_along_best_axis_1e-16_ohm_m2": 13.8, "resistivity_times_mean_free_path_along_worst_axis_1e-16_ohm_m2": 48.3, "spin_polarisation_of_current_percent": 8}, "structure": {"cell": {"a": 9.987, "b": 5.483, "c": 8.108, "beta": 106.42}, "sites": [["Y", "8f", 0.1479, 0.1518, 0.1473], ["Mg", "4e", 0, 0.6379, 0.25], ["Ru", "8f", 0.1432, 0.3455, 0.5106]], "relaxed_in": "r²SCAN", "starting_structure": "a calculated one from the Alexandria database"}, "ground_state": {"method": "r²SCAN", "program": "dft", "energy_above_hull_meV_per_atom": 54, "magnetic_order": "ferromagnetic", "kind_of_order_is_decided_in_this_method": false}, "notes_on_the_results": {"notes": ["The plasma frequency is 3.63 eV at 2° from a, 2.92 along b and 1.87 at 2° from the normal to the ab plane, with a root mean square of 2.90.", "The resistivity times λ is 13.8 × 10⁻¹⁶ Ω m² at 2° from a, 19.1 along b and 48.3 at 2° from the normal to the ab plane, with a harmonic mean of 20.6.", "The mean plasma frequency is 2.13 eV for the majority spin and 1.97 eV for the minority spin, which add in squares. In these sums the two spins have 0.26 and 0.39 states per eV and atom, with root-mean-square velocities of 3.80 and 2.86 × 10⁵ m/s. With one relaxation time, the current's spin polarisation is 8%, in favour of the majority spin.", "The remaining notes are on the crystal's structure and ground state.", "Another structure of this formula, one from Alexandria in space group Immm, lies 32 meV per atom below the crystal.", "The magnetic order is undecided, since the lowest states are too close to rank with confidence. DFT often gives a metal weak moments that the real one lacks, so this one's may not be real.", "The ground state leaves out spin–orbit coupling, which is strong on Ru, and can change or remove the moments, and with them the order and any gap."]}, "run_times": {"this_property": ["r²SCAN single point with band energies, 6 runs (10 atoms, 405 k-points, spin-polarised): from 31 s (bands at 387 k-points) to 49 s (bands at 277 k-points) on 16 vCPUs, summing to 4.1 min.", "BoltzTraP2, band interpolation and Boltzmann transport, 3 runs (10 atoms, 14 bands): from 5 s (115 irreducible k-points) to 6 s (774 irreducible k-points) on 4 vCPUs (AMD EPYC), summing to 16 s.", "Together these used 67 vCPU-minutes."]}}